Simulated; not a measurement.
{"formula": "TlVF4", "space_group": "P2_1/m", "property": "band gap", "method": {"name": "HSE06, without phonons or spin–orbit coupling, but for the values that name the coupling", "program": "dft", "known_error": "In our tests on 44 magnetic insulators of 3d metals, HSE06 missed the measured gap, mostly an edge of absorption, by 0.7 eV on average, and was usually too wide."}, "notes": ["Whether the gap is direct is judged in the zone of the magnetic cell, which is twice as large as the crystal's primitive cell and folds its bands.", "Excitations within a partly filled d shell can absorb light far below this gap.", "That is with the moments along c, and is only an estimate, since a magnet's band edges may be other states in the two methods.", "The remaining notes are on the crystal's structure and ground state.", "r²SCAN+U can choose the wrong magnetic order, or give one to a crystal that really has none.", "With a U, an order of the d orbitals can distort a crystal far more than it really does."], "caution": "The crystal's structure or ground state is in some doubt; see the notes after the results.", "structure": {"cell": {"a": 3.9, "b": 7.689, "c": 6.432, "beta": 96.03}, "sites": [["Tl", "2e", 0.3631, 0.25, 0.5028], ["V", "2a", 0, 0, 0], ["F", "2b", 0.5, 0, 0], ["F", "2e", 0.0184, 0.25, 0.0769], ["F", "4f", 0.0546, 0.552, 0.2894]], "relaxed_in": "r²SCAN+U (U = 1 eV on V)", "starting_structure": "a calculated one, made by putting other elements into a structure from the Materials Project or the Crystallography Open Database and relaxing it with the learned potential PET-OMat"}, "values": {"band_gap_eV": 3.53, "gap_type": "indirect", "least_direct_gap_eV": 3.56, "band_gap_with_spin_orbit_eV": 3.53, "sizes_of_the_largest_moments_within_atomic_spheres_μB": {"V": 1.52}}, "ground_state": {"method": "r²SCAN+U", "program": "dft", "energy_above_hull_meV_per_atom": 14, "band_gap_eV": 1.72, "band_gap_with_spin_orbit_eV": 1.72, "magnetic_order": "antiferromagnetic"}, "notes_on_the_results": {"notes": ["Spin–orbit coupling doesn't change the gap in r²SCAN+U on this structure, and so is taken not to change HSE06's.", "The remaining notes are on the crystal's structure and ground state.", "The crystal's relaxation began in space group Cmcm with 12 atoms in the primitive cell, and didn't keep that symmetry.", "The crystal lies 14 meV per atom above another structure of this formula, one built by analogy with a form of TlMnF₄, in space group C2/c."]}, "run_times": {"this_property": ["HSE06 single point with band energies (24 atoms, 24 k-points, bands at 4 k-points, spin-polarised): 60 s on 16 vCPUs (AMD EPYC)."]}}